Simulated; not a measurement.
{"material": "Al on Si(001)", "family": "semiconductors under one contact", "design": {"semiconductor": "Si", "face": "(001)", "contact": "Al"}, "name": "Al on Si(001)", "semiconductor": "Si", "semiconductor_face": "(001)", "contact": "Al", "contact_structure": "fcc", "contact_space_group": "Fm-3m", "spin": "none, so any magnetic order is left out", "terminating_element": null, "segregated_element": null, "method": "Periodic cells of alternating semiconductor and contact, each with two interfaces and its own orientation of the contact, which takes the strain. The learned potential PET-MAD chose each cell's endings and arrangement. Our DFT code then relaxed all but the semiconductor's middle in r²SCAN (PAW, 480 eV). A barrier joins r²SCAN's Fermi level to the bulk's HSE06 band edges through the electrostatic potential in that middle, with spin–orbit coupling in the valence edge. It and the interface energy are means of the cell's two interfaces. The interface energy is against the bulk semiconductor and the strained contact, whose strain energy is the learned potential's, at the chemical potentials given, and against the pure element for any added atoms. A relaxation has settled once its forces are under 0.12 eV/Å and the next step promises under 0.03 eV, or once they are under 0.35 eV/Å and two steps have gained under 0.03 eV.", "check_against_measurements": {"summary": "The calculated electron barriers were compared with 84 published values, for cleanly laid metals and a few silicides on 16 semiconductors, and their difference between two semiconductors under one contact was 0.42 eV off (root mean square), or 0.38 eV without two partly finished cases. Diamond, SiC, GaN and ZnO were then set aside, as their barriers had been 0.6 to 1.2 eV off in separate checks of changing the contact, and on the other eleven it was 0.30 eV off, against 0.58 eV for predicting none, with barriers that were 0.16 eV too low on average, and nearly 0.4 eV on ZnS, ZnTe and CdTe. The difference between two contacts on one III–V crystal was worse than predicting none, and so was that between two nitrides or other such compounds on Si or Ge. On Ge, counting a later comparison, six of the seven contacts that were calculated under 0.35 eV measure 0.49 to 0.60. The ordered alloys, InAs, GaSb, AlSb, AlP, BP, BAs, BeTe, CdSe, the polar faces of CdS, compound contacts on any of these but Si and Ge, hole barriers, interface energies and the effect of changing the face are unchecked.", "properties": {"electron barrier": {"bar": "missed, with an error in a change of 0.42 eV, against a bar of 0.40 and 1.50 for predicting no change, once two partly finished cases are counted", "least_change_taken_as_resolved": "0.45 eV"}}, "failed": {"a barrier's change between two contacts on one III–V crystal": "an error in a change of 0.22 eV, against a bar of 0.40 and 0.17 for predicting no change", "a barrier's change between two nitrides or other such compounds on Si or Ge": "an error in a change of 0.36 eV, against a bar of 0.40 and 0.26 for predicting no change"}}, "notes": ["every interface is clean and at 0 K; the search lets the outer 3 to 4 Å of each crystal mix, which for a reactive metal can take up most or all of the contact, as that may be only 11 Å thick", "the search is short and can miss the lowest arrangement, and the barriers have no image lowering or band bending", "VASP supplied the band edges' small steps from the k-mesh to the true extrema, and the spin–orbit shift", "the k-mesh is shifted to leave out the zone's centre, so states at a band's very edge aren't sampled; a negative barrier means that the Fermi level lies in the band, and its size is rough"], "electron_barrier_eV": 0.57, "hole_barrier_eV": 0.55, "hse06_band_gap_eV": 1.12, "interface_energy_J_per_m2": 1.01, "values_are": "means over the cells", "cells_without_a_result": 0, "barrier_standard_error_eV": 0.07, "barrier_standard_error_is": "from the 0.14 eV by which such a contact's cells usually scatter", "chemical_potentials_against_the_elements_eV": {"Si": 0.0, "Al": 0.0}, "cells": [{"contact_face": "(110)", "contact_strains_percent": [2.2, -3.7], "area_angstrom2": 88.8, "formula": "Al72Si120", "electron_barrier_eV": 0.71, "hole_barrier_eV": 0.41, "interface_energy_J_per_m2": 0.92, "k_mesh": [4, 2, 1], "largest_force_eV_per_angstrom": 0.025, "relaxation_settled": true, "thickest_mixed_layer_angstrom": 0.0, "contact_atoms": 72, "contact_atoms_over_3.6_angstrom_from_the_semiconductors": 56, "structure_from_the_learned_potential": {"lattice_angstrom": [[7.693, 0.0, 0.0], [0.0, 11.539, 0.0], [-3.848, 4.798, 41.599]], "species": ["Al", "Al", "Al", "Al", "Al", "Al", "Al", "Al", "Al", "Al", "Al", "Al", "Al", "Al", "Al", "Al", "Al", "Al", "Al", "Al", "Al", "Al", "Al", "Al", "Si", "Si", "Si", "Si", "Si", "Si", "Si", "Si", "Si", "Si", "Si", "Si", "Si", "Si", "Si", "Si", "Si", "Si", "Si", "Si", "Si", "Si", "Si", "Si", "Si", "Si", "Si", "Si", "Si", "Si", "Si", "Si", "Si", "Si", "Si", "Si", "Si", "Si", "Si", "Si", "Si", "Si", "Si", "Si", "Si", "Si", "Si", "Si", "Si", "Si", "Si", "Si", "Si", "Si", "Si", "Si", "Si", "Si", "Si", "Si", "Si", "Si", "Si", "Si", "Si", "Si", "Si", "Si", "Si", "Si", "Si", "Si", "Si", "Si", "Si", "Si", "Si", "Si", "Si", "Si", "Si", "Si", "Si", "Si", "Si", "Si", "Si", "Si", "Si", "Si", "Si", "Si", "Si", "Si", "Si", "Si", "Si", "Si", "Si", "Si", "Si", "Si", "Si", "Si", "Si", "Si", "Si", "Si", "Si", "Si", "Si", "Si", "Si", "Si", "Si", "Si", "Si", "Si", "Si", "Si", "Al", "Al", "Al", "Al", "Al", "Al", "Al", "Al", "Al", "Al", "Al", "Al", "Al", "Al", "Al", "Al", "Al", "Al", "Al", "Al", "Al", "Al", "Al", "Al", "Al", "Al", "Al", "Al", "Al", "Al", "Al", "Al", "Al", "Al", "Al", "Al", "Al", "Al", "Al", "Al", "Al", "Al", "Al", "Al", "Al", "Al", "Al", "Al"], "cartesian_positions_angstrom": [[1.924, 7.225, -17.966], [5.771, 7.225, -17.966], [1.924, 4.323, -17.967], [5.77, 4.323, -17.967], [1.924, 10.114, -17.968], [5.77, 10.114, -17.968], [5.77, 1.439, -17.971], [1.924, 1.439, -17.971], [7.695, 11.548, -16.508], [3.848, 11.548, -16.508], [7.695, 8.699, -16.489], [3.848, 8.699, -16.489], [7.693, 2.858, -16.49], [3.846, 2.858, -16.49], [3.847, 5.778, -16.476], [7.693, 5.778, -16.476], [1.925, 7.292, -15.168], [1.925, 4.265, -15.169], [5.772, 7.292, -15.167], [5.771, 4.265, -15.169], [5.773, 10.063, -15.102], [1.927, 10.063, -15.102], [1.924, 1.493, -15.102], [5.77, 1.493, -15.102], [5.773, 11.547, -13.107], [1.927, 11.548, -13.107], [5.773, 6.979, -12.736], [1.927, 4.578, -12.737], [5.773, 4.578, -12.737], [1.926, 6.979, -12.735], [3.85, 11.549, -11.738], [7.697, 11.549, -11.739], [7.696, 3.965, -11.529], [7.696, 7.59, -11.527], [3.85, 3.966, -11.529], [3.85, 7.589, -11.527], [7.696, 1.93, -10.318], [7.696, 9.627, -10.319], [3.85, 1.93, -10.318], [3.85, 9.626, -10.319], [7.696, 5.777, -10.036], [3.85, 5.777, -10.036], [5.773, 9.622, -8.922], [5.773, 1.926, -8.922], [1.927, 9.624, -8.923], [1.926, 1.925, -8.922], [1.927, 5.774, -8.718], [5.773, 5.774, -8.718], [1.925, 11.544, -7.536], [5.772, 11.544, -7.537], [5.771, 3.805, -7.464], [5.772, 7.742, -7.465], [1.925, 3.804, -7.465], [1.926, 7.743, -7.466], [3.849, 0.0, -6.152], [3.847, 3.828, -6.111], [3.848, 7.713, -6.111], [0.001, 0.0, -6.152], [0.002, 3.828, -6.111], [0.002, 7.713, -6.111], [3.846, 1.923, -4.76], [3.846, 5.77, -4.76], [3.846, 9.616, -4.76], [0.0, 1.923, -4.76], [0.0, 5.77, -4.76], [0.0, 9.616, -4.76], [5.77, 9.616, -3.4], [5.77, 1.923, -3.4], [5.77, 5.77, -3.4], [1.923, 9.616, -3.4], [1.923, 1.923, -3.4], [1.923, 5.77, -3.4], [5.77, 11.539, -2.04], [5.77, 3.846, -2.04], [5.77, 7.693, -2.04], [1.923, 11.539, -2.04], [1.923, 3.846, -2.04], [1.923, 7.693, -2.04], [0.0, 7.693, -0.68], [0.0, 0.0, -0.68], [0.0, 3.846, -0.68], [3.846, 7.693, -0.68], [3.846, 0.0, -0.68], [3.846, 3.846, -0.68], [0.0, 9.616, 0.68], [0.0, 1.923, 0.68], [0.0, 5.77, 0.68], [3.846, 9.616, 0.68], [3.846, 1.923, 0.68], [3.846, 5.77, 0.68], [1.923, 5.77, 2.04], [1.923, 9.616, 2.04], [1.923, 1.923, 2.04], [5.77, 5.77, 2.04], [5.77, 9.616, 2.04], [5.77, 1.923, 2.04], [1.923, 7.693, 3.4], [1.923, 11.539, 3.4], [1.923, 3.846, 3.4], [5.77, 7.693, 3.4], [5.77, 11.539, 3.4], [5.77, 3.846, 3.4], [3.846, 3.846, 4.76], [3.846, 7.693, 4.76], [3.846, 0.0, 4.76], [0.0, 3.846, 4.76], [0.0, 7.693, 4.76], [0.0, 0.0, 4.76], [3.845, 5.749, 6.111], [3.844, 9.635, 6.111], [3.845, 1.922, 6.152], [7.691, 5.749, 6.111], [7.691, 9.635, 6.11], [7.691, 1.923, 6.152], [1.921, 5.718, 7.465], [5.768, 5.718, 7.465], [1.92, 9.659, 7.464], [5.767, 9.659, 7.463], [5.768, 1.918, 7.537], [1.922, 1.919, 7.537], [5.766, 7.688, 8.715], [1.919, 7.688, 8.715], [1.92, 3.838, 8.923], [1.92, -0.002, 8.923], [5.766, -0.003, 8.923], [5.767, 3.838, 8.923], [3.842, 7.686, 10.033], [7.689, 7.686, 10.033], [7.689, -0.005, 10.319], [3.842, -0.005, 10.319], [7.69, 3.837, 10.319], [3.844, 3.836, 10.319], [3.842, 9.497, 11.525], [3.842, 5.873, 11.525], [7.688, 9.497, 11.525], [7.689, 5.874, 11.525], [3.842, 1.915, 11.74], [7.689, 1.915, 11.74], [1.919, 6.486, 12.73], [5.765, 8.885, 12.73], [1.918, 8.885, 12.73], [5.765, 6.486, 12.73], [1.919, 1.905, 13.106], [5.766, 1.905, 13.106], [5.763, 3.392, 15.096], [1.917, 3.392, 15.096], [1.918, 0.417, 15.098], [5.765, 0.417, 15.098], [1.918, 6.161, 15.16], [5.764, 6.161, 15.16], [1.918, 9.188, 15.162], [5.764, 9.189, 15.162], [3.84, 7.676, 16.47], [7.687, 7.676, 16.47], [7.687, 4.758, 16.485], [3.84, 4.758, 16.485], [3.841, 10.594, 16.487], [7.687, 10.594, 16.487], [3.84, 1.906, 16.506], [7.686, 1.906, 16.506], [5.764, 3.341, 17.963], [1.918, 3.341, 17.963], [1.918, 0.475, 17.965], [5.764, 0.475, 17.965], [1.919, 6.227, 17.959], [5.765, 6.227, 17.959], [1.919, 9.131, 17.962], [5.765, 9.131, 17.962], [7.688, 4.796, 19.359], [3.842, 4.796, 19.359], [7.689, 7.684, 19.345], [3.842, 7.684, 19.345], [7.688, 10.568, 19.367], [3.842, 10.568, 19.367], [7.688, 1.91, 19.368], [3.841, 1.91, 19.368], [5.766, 6.247, 20.79], [1.92, 6.247, 20.79], [5.766, 9.127, 20.796], [1.92, 9.127, 20.796], [5.766, 0.469, 20.804], [1.92, 0.469, 20.804], [5.766, 3.358, 20.796], [1.92, 3.358, 20.796], [3.844, 7.687, 22.228], [7.69, 7.687, 22.228], [3.844, 10.57, 22.248], [7.69, 10.57, 22.248], [3.844, 1.92, 22.236], [7.69, 1.92, 22.236], [3.844, 4.806, 22.226], [7.69, 4.806, 22.226]]}, "structure_relaxed_in_r2scan": {"lattice_angstrom": [[7.693, 0.0, 0.0], [0.0, 11.539, 0.0], [-3.848, 4.783, 41.592]], "species": ["Al", "Al", "Al", "Al", "Al", "Al", "Al", "Al", "Al", "Al", "Al", "Al", "Al", "Al", "Al", "Al", "Al", "Al", "Al", "Al", "Al", "Al", "Al", "Al", "Si", "Si", "Si", "Si", "Si", "Si", "Si", "Si", "Si", "Si", "Si", "Si", "Si", "Si", "Si", "Si", "Si", "Si", "Si", "Si", "Si", "Si", "Si", "Si", "Si", "Si", "Si", "Si", "Si", "Si", "Si", "Si", "Si", "Si", "Si", "Si", "Si", "Si", "Si", "Si", "Si", "Si", "Si", "Si", "Si", "Si", "Si", "Si", "Si", "Si", "Si", "Si", "Si", "Si", "Si", "Si", "Si", "Si", "Si", "Si", "Si", "Si", "Si", "Si", "Si", "Si", "Si", "Si", "Si", "Si", "Si", "Si", "Si", "Si", "Si", "Si", "Si", "Si", "Si", "Si", "Si", "Si", "Si", "Si", "Si", "Si", "Si", "Si", "Si", "Si", "Si", "Si", "Si", "Si", "Si", "Si", "Si", "Si", "Si", "Si", "Si", "Si", "Si", "Si", "Si", "Si", "Si", "Si", "Si", "Si", "Si", "Si", "Si", "Si", "Si", "Si", "Si", "Si", "Si", "Si", "Al", "Al", "Al", "Al", "Al", "Al", "Al", "Al", "Al", "Al", "Al", "Al", "Al", "Al", "Al", "Al", "Al", "Al", "Al", "Al", "Al", "Al", "Al", "Al", "Al", "Al", "Al", "Al", "Al", "Al", "Al", "Al", "Al", "Al", "Al", "Al", "Al", "Al", "Al", "Al", "Al", "Al", "Al", "Al", "Al", "Al", "Al", "Al"], "cartesian_positions_angstrom": [[1.923, 7.236, -17.941], [5.769, 7.236, -17.941], [1.923, 4.321, -17.95], [5.769, 4.321, -17.95], [1.923, 10.111, -17.935], [5.769, 10.111, -17.935], [5.769, 1.446, -17.945], [1.923, 1.446, -17.945], [7.693, 11.548, -16.494], [3.847, 11.548, -16.494], [7.693, 8.685, -16.462], [3.846, 8.685, -16.462], [7.693, 2.866, -16.465], [3.846, 2.866, -16.465], [3.846, 5.775, -16.469], [7.693, 5.775, -16.469], [1.923, 7.28, -15.151], [1.923, 4.268, -15.154], [5.77, 7.28, -15.151], [5.77, 4.268, -15.154], [5.77, 10.037, -15.076], [1.924, 10.037, -15.076], [1.923, 1.514, -15.078], [5.77, 1.514, -15.078], [5.771, 11.544, -13.109], [1.924, 11.544, -13.109], [5.771, 6.973, -12.721], [1.925, 4.576, -12.723], [5.771, 4.576, -12.723], [1.924, 6.973, -12.721], [3.848, 11.544, -11.74], [7.694, 11.544, -11.74], [7.694, 3.956, -11.526], [7.694, 7.592, -11.525], [3.848, 3.956, -11.526], [3.848, 7.593, -11.525], [7.694, 1.922, -10.323], [7.694, 9.626, -10.322], [3.847, 1.922, -10.323], [3.847, 9.626, -10.322], [7.694, 5.774, -10.042], [3.847, 5.774, -10.042], [5.77, 9.621, -8.928], [5.77, 1.923, -8.928], [1.924, 9.621, -8.928], [1.924, 1.923, -8.928], [1.924, 5.772, -8.726], [5.771, 5.772, -8.726], [1.924, 11.541, -7.542], [5.77, 11.541, -7.542], [5.77, 3.802, -7.472], [5.77, 7.741, -7.472], [1.924, 3.802, -7.473], [1.924, 7.742, -7.472], [3.846, 0.0, -6.154], [3.847, 3.827, -6.115], [3.847, 7.713, -6.115], [0.0, 0.0, -6.154], [0.001, 3.827, -6.115], [0.001, 7.713, -6.115], [3.846, 1.923, -4.76], [3.846, 5.77, -4.76], [3.846, 9.616, -4.76], [0.0, 1.923, -4.76], [0.0, 5.77, -4.76], [0.0, 9.616, -4.76], [5.77, 9.616, -3.4], [5.77, 1.923, -3.4], [5.77, 5.77, -3.4], [1.923, 9.616, -3.4], [1.923, 1.923, -3.4], [1.923, 5.77, -3.4], [5.77, 11.539, -2.04], [5.77, 3.846, -2.04], [5.77, 7.693, -2.04], [1.923, 11.539, -2.04], [1.923, 3.846, -2.04], [1.923, 7.693, -2.04], [0.0, 7.693, -0.68], [0.0, 0.0, -0.68], [0.0, 3.846, -0.68], [3.846, 7.693, -0.68], [3.846, 0.0, -0.68], [3.846, 3.846, -0.68], [0.0, 9.616, 0.68], [0.0, 1.923, 0.68], [0.0, 5.77, 0.68], [3.846, 9.616, 0.68], [3.846, 1.923, 0.68], [3.846, 5.77, 0.68], [1.923, 5.77, 2.04], [1.923, 9.616, 2.04], [1.923, 1.923, 2.04], [5.77, 5.77, 2.04], [5.77, 9.616, 2.04], [5.77, 1.923, 2.04], [1.923, 7.693, 3.4], [1.923, 11.539, 3.4], [1.923, 3.846, 3.4], [5.77, 7.693, 3.4], [5.77, 11.539, 3.4], [5.77, 3.846, 3.4], [3.846, 3.846, 4.76], [3.846, 7.693, 4.76], [3.846, 0.0, 4.76], [0.0, 3.846, 4.76], [0.0, 7.693, 4.76], [0.0, 0.0, 4.76], [3.846, 5.749, 6.115], [3.846, 9.636, 6.115], [3.846, 1.923, 6.154], [7.692, 5.749, 6.115], [7.692, 9.636, 6.115], [7.692, 1.923, 6.154], [1.922, 5.721, 7.474], [5.769, 5.721, 7.474], [1.922, 9.66, 7.473], [5.768, 9.66, 7.473], [5.769, 1.92, 7.542], [1.922, 1.92, 7.542], [5.768, 7.691, 8.726], [1.921, 7.691, 8.726], [1.922, 3.84, 8.928], [1.921, -0.0, 8.929], [5.768, -0.001, 8.929], [5.768, 3.84, 8.928], [3.844, 7.689, 10.043], [7.691, 7.688, 10.043], [7.691, 0.001, 10.324], [3.844, 0.001, 10.324], [7.691, 3.837, 10.323], [3.845, 3.837, 10.323], [3.844, 9.506, 11.528], [3.844, 5.87, 11.526], [7.69, 9.506, 11.528], [7.69, 5.87, 11.526], [3.844, 1.919, 11.741], [7.69, 1.919, 11.741], [1.921, 6.49, 12.723], [5.767, 8.886, 12.724], [1.921, 8.887, 12.724], [5.767, 6.49, 12.723], [1.92, 1.915, 13.111], [5.767, 1.915, 13.11], [5.766, 3.421, 15.078], [1.919, 3.421, 15.078], [1.92, 0.404, 15.079], [5.766, 0.404, 15.079], [1.92, 6.178, 15.152], [5.766, 6.178, 15.152], [1.92, 9.19, 15.157], [5.766, 9.19, 15.157], [3.843, 7.683, 16.471], [7.689, 7.683, 16.471], [7.689, 4.774, 16.464], [3.842, 4.774, 16.464], [3.843, 10.593, 16.467], [7.689, 10.593, 16.467], [3.842, 1.911, 16.496], [7.689, 1.911, 16.496], [5.766, 3.349, 17.936], [1.92, 3.349, 17.936], [1.92, 0.476, 17.946], [5.766, 0.476, 17.946], [1.92, 6.225, 17.943], [5.766, 6.225, 17.943], [1.92, 9.139, 17.952], [5.766, 9.139, 17.952], [7.689, 4.801, 19.355], [3.843, 4.801, 19.355], [7.69, 7.682, 19.347], [3.843, 7.682, 19.347], [7.69, 10.564, 19.372], [3.843, 10.564, 19.372], [7.69, 1.909, 19.352], [3.843, 1.909, 19.352], [5.767, 6.239, 20.79], [1.92, 6.239, 20.79], [5.767, 9.123, 20.797], [1.92, 9.123, 20.797], [5.767, 0.467, 20.804], [1.92, 0.467, 20.804], [5.767, 3.353, 20.797], [1.92, 3.353, 20.797], [3.844, 7.682, 22.222], [7.69, 7.682, 22.222], [3.844, 10.563, 22.247], [7.69, 10.563, 22.247], [3.844, 1.905, 22.238], [7.69, 1.905, 22.238], [3.844, 4.797, 22.241], [7.69, 4.797, 22.241]]}}, {"contact_face": "(111)", "contact_strains_percent": [1.9, -1.9], "area_angstrom2": 103.6, "formula": "Al89Si112", "electron_barrier_eV": 0.48, "hole_barrier_eV": 0.64, "interface_energy_J_per_m2": 1.05, "k_mesh": [4, 2, 1], "largest_force_eV_per_angstrom": 0.033, "relaxation_settled": true, "thickest_mixed_layer_angstrom": 0.0, "contact_atoms": 89, "contact_atoms_over_3.6_angstrom_from_the_semiconductors": 60, "structure_from_the_learned_potential": {"lattice_angstrom": [[3.846, 7.693, 0.0], [-11.539, 3.846, 0.0], [4.265, -1.665, 36.182]], "species": ["Al", "Al", "Al", "Al", "Al", "Al", "Al", "Al", "Al", "Al", "Al", "Al", "Al", "Al", "Al", "Al", "Al", "Al", "Al", "Al", "Al", "Al", "Al", "Al", "Al", "Al", "Al", "Al", "Al", "Si", "Si", "Si", "Si", "Si", "Si", "Si", "Si", "Si", "Si", "Si", "Si", "Si", "Si", "Si", "Si", "Si", "Si", "Si", "Si", "Si", "Si", "Si", "Si", "Si", "Si", "Si", "Si", "Si", "Si", "Si", "Si", "Si", "Si", "Si", "Si", "Si", "Si", "Si", "Si", "Si", "Si", "Si", "Si", "Si", "Si", "Si", "Si", "Si", "Si", "Si", "Si", "Si", "Si", "Si", "Si", "Si", "Si", "Si", "Si", "Si", "Si", "Si", "Si", "Si", "Si", "Si", "Si", "Si", "Si", "Si", "Si", "Si", "Si", "Si", "Si", "Si", "Si", "Si", "Si", "Si", "Si", "Si", "Si", "Si", "Si", "Si", "Si", "Si", "Si", "Si", "Si", "Si", "Si", "Si", "Si", "Si", "Si", "Si", "Si", "Si", "Si", "Si", "Si", "Si", "Si", "Si", "Si", "Si", "Si", "Si", "Si", "Al", "Al", "Al", "Al", "Al", "Al", "Al", "Al", "Al", "Al", "Al", "Al", "Al", "Al", "Al", "Al", "Al", "Al", "Al", "Al", "Al", "Al", "Al", "Al", "Al", "Al", "Al", "Al", "Al", "Al", "Al", "Al", "Al", "Al", "Al", "Al", "Al", "Al", "Al", "Al", "Al", "Al", "Al", "Al", "Al", "Al", "Al", "Al", "Al", "Al", "Al", "Al", "Al", "Al", "Al", "Al", "Al", "Al", "Al", "Al"], "cartesian_positions_angstrom": [[-2.263, 4.232, -14.702], [-5.107, 3.976, -14.67], [1.831, 7.036, -14.642], [-6.897, 11.133, -14.64], [-6.677, 6.285, -14.618], [-7.923, 3.715, -14.616], [-1.001, 6.788, -14.62], [-3.578, 1.645, -14.605], [-5.317, 8.839, -14.588], [-0.733, 1.904, -14.581], [-3.816, 6.51, -14.599], [-9.492, 6.045, -14.537], [0.581, 4.49, -14.531], [-2.535, 9.093, -14.53], [-8.197, 8.589, -14.511], [-3.598, 3.347, -12.45], [-0.833, 3.604, -12.389], [-8.046, 5.416, -12.333], [-6.679, 7.935, -12.344], [-5.194, 5.63, -12.334], [0.462, 6.181, -12.304], [-2.116, 0.962, -12.335], [-5.408, 10.577, -12.309], [-6.468, 3.161, -12.304], [-8.222, 10.272, -12.248], [-10.867, 5.082, -12.232], [-3.887, 8.104, -12.228], [-2.361, 5.896, -12.267], [-1.029, 8.481, -12.217], [-3.861, 9.659, -10.325], [-3.86, 5.025, -10.162], [-7.685, 6.491, -10.112], [0.044, 2.591, -10.121], [0.032, 5.072, -10.108], [-7.691, 8.976, -10.106], [-3.872, 2.486, -10.118], [-1.924, 5.645, -8.885], [-5.757, 5.785, -8.884], [-5.748, 9.598, -8.892], [-1.905, 1.994, -8.884], [-5.826, 1.978, -8.88], [1.926, 5.65, -8.804], [-9.589, 5.917, -8.806], [-1.897, 7.668, -7.592], [1.932, 7.69, -7.589], [-9.647, 3.878, -7.572], [-5.67, 7.696, -7.483], [-5.859, 3.874, -7.475], [-1.942, 3.825, -7.399], [1.946, 3.859, -7.318], [-0.013, 0.006, -6.167], [-0.014, 3.847, -6.058], [-7.762, 3.852, -6.126], [-7.61, 7.691, -6.094], [0.015, 7.689, -6.181], [-3.906, 3.848, -6.113], [-3.772, 7.69, -6.13], [0.0, 1.923, -4.76], [0.0, 5.77, -4.76], [-7.693, 5.77, -4.76], [-7.693, 9.616, -4.76], [-3.846, 1.923, -4.76], [-3.846, 5.77, -4.76], [-3.846, 9.616, -4.76], [-5.77, 9.616, -3.4], [-9.616, 5.77, -3.4], [-5.77, 1.923, -3.4], [-5.77, 5.77, -3.4], [1.923, 5.77, -3.4], [-1.923, 1.923, -3.4], [-1.923, 5.77, -3.4], [-9.616, 3.846, -2.04], [-9.616, 7.693, -2.04], [-5.77, 3.846, -2.04], [-5.77, 7.693, -2.04], [1.923, 7.693, -2.04], [-1.923, 3.846, -2.04], [-1.923, 7.693, -2.04], [-3.846, 7.693, -0.68], [-7.693, 3.846, -0.68], [0.0, 7.693, -0.68], [-3.846, 3.846, -0.68], [-7.693, 7.693, -0.68], [0.0, 0.0, -0.68], [0.0, 3.846, -0.68], [-3.846, 9.616, 0.68], [-7.693, 5.77, 0.68], [-3.846, 1.923, 0.68], [-3.846, 5.77, 0.68], [-7.693, 9.616, 0.68], [0.0, 1.923, 0.68], [0.0, 5.77, 0.68], [-1.923, 5.77, 2.04], [-5.77, 1.923, 2.04], [1.923, 5.77, 2.04], [-1.923, 1.923, 2.04], [-5.77, 5.77, 2.04], [-5.77, 9.616, 2.04], [-9.616, 5.77, 2.04], [-1.923, 7.693, 3.4], [-5.77, 3.846, 3.4], [1.923, 7.693, 3.4], [-1.923, 3.846, 3.4], [-5.77, 7.693, 3.4], [-9.616, 3.846, 3.4], [-9.616, 7.693, 3.4], [0.0, 3.846, 4.76], [0.0, 7.693, 4.76], [-7.693, 7.693, 4.76], [0.0, 0.0, 4.76], [-3.846, 3.846, 4.76], [-3.846, 7.693, 4.76], [-7.693, 3.846, 4.76], [-0.081, 5.771, 6.096], [-3.776, 1.918, 6.124], [-7.683, 9.615, 6.06], [0.014, 1.919, 6.17], [-3.92, 5.771, 6.127], [-3.79, 9.615, 6.109], [-7.706, 5.774, 6.182], [1.899, 5.757, 7.331], [-5.752, 9.635, 7.398], [-1.837, 9.59, 7.466], [-2.025, 5.767, 7.478], [-1.894, 1.897, 7.574], [-9.622, 5.779, 7.59], [-5.791, 5.788, 7.593], [1.894, 7.552, 8.811], [1.917, 3.966, 8.819], [-9.629, 3.778, 8.872], [-5.712, 3.781, 8.884], [-1.937, 7.681, 8.861], [-1.952, 3.87, 8.892], [-5.765, 7.81, 8.879], [-7.669, 3.269, 10.116], [-0.013, 4.494, 10.116], [-7.729, 10.877, 10.117], [-0.018, 6.978, 10.108], [-7.71, 8.381, 10.116], [-3.831, 8.431, 10.155], [-3.833, 3.784, 10.338], [-6.752, 4.958, 12.22], [-5.435, 7.554, 12.278], [-3.897, 5.343, 12.248], [-0.759, 0.648, 12.246], [0.456, 3.202, 12.281], [-2.355, 2.848, 12.331], [-8.245, 7.269, 12.319], [-5.166, 2.623, 12.332], [-9.521, 4.804, 12.373], [-2.6, 7.821, 12.354], [0.23, 8.047, 12.353], [-1.102, 5.534, 12.382], [-6.94, 9.857, 12.416], [1.765, 5.753, 12.456], [-4.194, 10.109, 12.457], [-5.246, 4.364, 14.565], [-2.459, 4.607, 14.609], [-3.972, 6.938, 14.625], [-10.899, 3.847, 14.628], [-8.044, 4.107, 14.633], [-6.78, 6.66, 14.642], [0.375, 4.827, 14.638], [-3.709, 2.049, 14.646], [1.691, 7.435, 14.657], [-8.324, 8.94, 14.668], [-0.893, 2.3, 14.676], [-1.122, 7.173, 14.673], [-2.674, 9.472, 14.691], [-9.612, 6.39, 14.702], [-5.516, 9.212, 14.73], [0.325, 6.48, 16.943], [-2.245, 1.355, 16.974], [-1.21, 8.789, 16.992], [-4.019, 8.53, 16.975], [-0.965, 3.924, 16.946], [-3.785, 3.67, 16.924], [-6.585, 3.421, 16.959], [-5.565, 10.852, 16.963], [3.152, 6.739, 16.952], [-2.506, 6.216, 16.96], [-5.311, 5.962, 16.953], [-8.124, 5.716, 16.96], [0.582, 1.605, 16.967], [-6.852, 8.273, 16.98], [1.864, 4.181, 16.978], [0.26, 8.118, 19.296], [-2.315, 3.002, 19.241], [-5.121, 2.756, 19.273], [-4.094, 10.176, 19.26], [-1.018, 5.567, 19.263], [-3.846, 5.306, 19.294], [-6.665, 5.045, 19.293], [-9.484, 4.778, 19.255], [-0.778, 0.67, 19.264], [-2.568, 7.847, 19.302], [-5.375, 7.598, 19.264], [-8.179, 7.348, 19.277], [0.507, 3.253, 19.248], [-6.922, 9.912, 19.27], [1.794, 5.819, 19.268]]}, "structure_relaxed_in_r2scan": {"lattice_angstrom": [[3.846, 7.693, 0.0], [-11.539, 3.846, 0.0], [4.318, -1.716, 36.178]], "species": ["Al", "Al", "Al", "Al", "Al", "Al", "Al", "Al", "Al", "Al", "Al", "Al", "Al", "Al", "Al", "Al", "Al", "Al", "Al", "Al", "Al", "Al", "Al", "Al", "Al", "Al", "Al", "Al", "Al", "Si", "Si", "Si", "Si", "Si", "Si", "Si", "Si", "Si", "Si", "Si", "Si", "Si", "Si", "Si", "Si", "Si", "Si", "Si", "Si", "Si", "Si", "Si", "Si", "Si", "Si", "Si", "Si", "Si", "Si", "Si", "Si", "Si", "Si", "Si", "Si", "Si", "Si", "Si", "Si", "Si", "Si", "Si", "Si", "Si", "Si", "Si", "Si", "Si", "Si", "Si", "Si", "Si", "Si", "Si", "Si", "Si", "Si", "Si", "Si", "Si", "Si", "Si", "Si", "Si", "Si", "Si", "Si", "Si", "Si", "Si", "Si", "Si", "Si", "Si", "Si", "Si", "Si", "Si", "Si", "Si", "Si", "Si", "Si", "Si", "Si", "Si", "Si", "Si", "Si", "Si", "Si", "Si", "Si", "Si", "Si", "Si", "Si", "Si", "Si", "Si", "Si", "Si", "Si", "Si", "Si", "Si", "Si", "Si", "Si", "Si", "Si", "Al", "Al", "Al", "Al", "Al", "Al", "Al", "Al", "Al", "Al", "Al", "Al", "Al", "Al", "Al", "Al", "Al", "Al", "Al", "Al", "Al", "Al", "Al", "Al", "Al", "Al", "Al", "Al", "Al", "Al", "Al", "Al", "Al", "Al", "Al", "Al", "Al", "Al", "Al", "Al", "Al", "Al", "Al", "Al", "Al", "Al", "Al", "Al", "Al", "Al", "Al", "Al", "Al", "Al", "Al", "Al", "Al", "Al", "Al", "Al"], "cartesian_positions_angstrom": [[-2.301, 4.254, -14.697], [-5.124, 3.979, -14.658], [1.807, 7.029, -14.636], [-6.908, 11.133, -14.644], [-6.671, 6.287, -14.614], [-7.937, 3.708, -14.618], [-1.027, 6.79, -14.639], [-3.588, 1.651, -14.621], [-5.335, 8.86, -14.621], [-0.764, 1.901, -14.606], [-3.846, 6.533, -14.6], [-9.497, 6.037, -14.563], [0.547, 4.49, -14.545], [-2.563, 9.107, -14.544], [-8.207, 8.583, -14.518], [-3.615, 3.309, -12.439], [-0.857, 3.574, -12.392], [-8.056, 5.394, -12.338], [-6.676, 7.95, -12.347], [-5.203, 5.615, -12.343], [0.444, 6.168, -12.3], [-2.159, 0.974, -12.326], [-5.388, 10.541, -12.316], [-6.457, 3.15, -12.296], [-8.235, 10.258, -12.244], [-10.877, 5.052, -12.239], [-3.895, 8.077, -12.232], [-2.387, 5.863, -12.318], [-1.071, 8.445, -12.248], [-3.844, 9.598, -10.31], [-3.848, 5.007, -10.144], [-7.68, 6.512, -10.112], [0.055, 2.589, -10.111], [0.041, 5.064, -10.088], [-7.711, 8.986, -10.07], [-3.846, 2.503, -10.084], [-1.915, 5.652, -8.874], [-5.756, 5.792, -8.887], [-5.748, 9.596, -8.893], [-1.886, 2.002, -8.86], [-5.806, 1.975, -8.874], [1.919, 5.65, -8.77], [-9.579, 5.908, -8.805], [-1.891, 7.67, -7.579], [1.937, 7.695, -7.57], [-9.64, 3.868, -7.567], [-5.668, 7.698, -7.481], [-5.858, 3.876, -7.481], [-1.934, 3.835, -7.39], [1.948, 3.846, -7.31], [-0.006, 0.007, -6.163], [-0.012, 3.846, -6.053], [-7.756, 3.851, -6.124], [-7.607, 7.689, -6.094], [0.017, 7.689, -6.173], [-3.904, 3.851, -6.117], [-3.773, 7.688, -6.127], [0.0, 1.923, -4.76], [0.0, 5.77, -4.76], [-7.693, 5.77, -4.76], [-7.693, 9.616, -4.76], [-3.846, 1.923, -4.76], [-3.846, 5.77, -4.76], [-3.846, 9.616, -4.76], [-5.77, 9.616, -3.4], [-9.616, 5.77, -3.4], [-5.77, 1.923, -3.4], [-5.77, 5.77, -3.4], [1.923, 5.77, -3.4], [-1.923, 1.923, -3.4], [-1.923, 5.77, -3.4], [-9.616, 3.846, -2.04], [-9.616, 7.693, -2.04], [-5.77, 3.846, -2.04], [-5.77, 7.693, -2.04], [1.923, 7.693, -2.04], [-1.923, 3.846, -2.04], [-1.923, 7.693, -2.04], [-3.846, 7.693, -0.68], [-7.693, 3.846, -0.68], [0.0, 7.693, -0.68], [-3.846, 3.846, -0.68], [-7.693, 7.693, -0.68], [0.0, 0.0, -0.68], [0.0, 3.846, -0.68], [-3.846, 9.616, 0.68], [-7.693, 5.77, 0.68], [-3.846, 1.923, 0.68], [-3.846, 5.77, 0.68], [-7.693, 9.616, 0.68], [0.0, 1.923, 0.68], [0.0, 5.77, 0.68], [-1.923, 5.77, 2.04], [-5.77, 1.923, 2.04], [1.923, 5.77, 2.04], [-1.923, 1.923, 2.04], [-5.77, 5.77, 2.04], [-5.77, 9.616, 2.04], [-9.616, 5.77, 2.04], [-1.923, 7.693, 3.4], [-5.77, 3.846, 3.4], [1.923, 7.693, 3.4], [-1.923, 3.846, 3.4], [-5.77, 7.693, 3.4], [-9.616, 3.846, 3.4], [-9.616, 7.693, 3.4], [0.0, 3.846, 4.76], [0.0, 7.693, 4.76], [-7.693, 7.693, 4.76], [0.0, 0.0, 4.76], [-3.846, 3.846, 4.76], [-3.846, 7.693, 4.76], [-7.693, 3.846, 4.76], [-0.082, 5.772, 6.098], [-3.784, 1.918, 6.122], [-7.685, 9.616, 6.061], [0.003, 1.918, 6.165], [-3.922, 5.772, 6.124], [-3.792, 9.614, 6.111], [-7.705, 5.776, 6.174], [1.897, 5.768, 7.334], [-5.755, 9.629, 7.389], [-1.839, 9.595, 7.469], [-2.028, 5.766, 7.474], [-1.904, 1.903, 7.569], [-9.625, 5.781, 7.566], [-5.796, 5.792, 7.585], [1.882, 7.564, 8.822], [1.921, 3.964, 8.803], [-9.641, 3.781, 8.842], [-5.729, 3.79, 8.879], [-1.945, 7.681, 8.859], [-1.955, 3.874, 8.891], [-5.77, 7.812, 8.879], [-7.692, 3.259, 10.082], [-0.008, 4.495, 10.089], [-7.726, 10.89, 10.1], [-0.036, 6.961, 10.109], [-7.719, 8.411, 10.106], [-3.833, 8.46, 10.142], [-3.849, 3.861, 10.326], [-6.738, 5.005, 12.256], [-5.429, 7.599, 12.329], [-3.902, 5.386, 12.259], [-0.774, 0.662, 12.258], [0.458, 3.226, 12.288], [-2.375, 2.883, 12.339], [-8.244, 7.285, 12.307], [-5.173, 2.644, 12.323], [-9.523, 4.796, 12.374], [-2.583, 7.851, 12.366], [0.246, 8.067, 12.36], [-1.109, 5.528, 12.386], [-6.937, 9.899, 12.411], [1.766, 5.75, 12.462], [-4.194, 10.164, 12.444], [-5.239, 4.359, 14.584], [-2.458, 4.602, 14.629], [-3.967, 6.94, 14.634], [-10.896, 3.854, 14.64], [-8.062, 4.117, 14.647], [-6.785, 6.67, 14.658], [0.368, 4.85, 14.642], [-3.708, 2.056, 14.636], [1.686, 7.437, 14.673], [-8.32, 8.958, 14.668], [-0.893, 2.305, 14.662], [-1.144, 7.178, 14.664], [-2.686, 9.486, 14.686], [-9.614, 6.416, 14.693], [-5.515, 9.217, 14.718], [0.332, 6.483, 16.94], [-2.244, 1.348, 16.965], [-1.21, 8.788, 16.974], [-4.021, 8.526, 16.959], [-0.959, 3.91, 16.932], [-3.78, 3.662, 16.916], [-6.581, 3.413, 16.952], [-5.56, 10.852, 16.958], [3.158, 6.734, 16.947], [-2.505, 6.223, 16.967], [-5.312, 5.951, 16.949], [-8.123, 5.709, 16.971], [0.585, 1.601, 16.967], [-6.849, 8.271, 16.969], [1.867, 4.173, 16.967], [0.272, 8.092, 19.294], [-2.289, 2.97, 19.255], [-5.098, 2.727, 19.268], [-4.07, 10.139, 19.245], [-0.996, 5.537, 19.254], [-3.826, 5.274, 19.287], [-6.652, 5.022, 19.288], [-9.469, 4.744, 19.258], [-0.764, 0.644, 19.276], [-2.559, 7.826, 19.289], [-5.36, 7.578, 19.266], [-8.166, 7.323, 19.267], [0.533, 3.228, 19.253], [-6.91, 9.886, 19.263], [1.817, 5.798, 19.252]]}}, {"contact_face": "(100)", "contact_strains_percent": [1.6, 1.6], "area_angstrom2": 74.0, "formula": "Al63Si80", "electron_barrier_eV": 0.53, "hole_barrier_eV": 0.58, "interface_energy_J_per_m2": 1.1, "k_mesh": [4, 4, 1], "largest_force_eV_per_angstrom": 0.074, "relaxation_settled": true, "thickest_mixed_layer_angstrom": 0.0, "contact_atoms": 63, "contact_atoms_over_3.6_angstrom_from_the_semiconductors": 45, "structure_from_the_learned_potential": {"lattice_angstrom": [[3.846, 7.693, 0.0], [-7.693, 3.846, 0.0], [-4.029, -2.611, 36.211]], "species": ["Al", "Al", "Al", "Al", "Al", "Al", "Al", "Al", "Al", "Al", "Al", "Al", "Al", "Al", "Al", "Al", "Al", "Al", "Si", "Si", "Si", "Si", "Si", "Si", "Si", "Si", "Si", "Si", "Si", "Si", "Si", "Si", "Si", "Si", "Si", "Si", "Si", "Si", "Si", "Si", "Si", "Si", "Si", "Si", "Si", "Si", "Si", "Si", "Si", "Si", "Si", "Si", "Si", "Si", "Si", "Si", "Si", "Si", "Si", "Si", "Si", "Si", "Si", "Si", "Si", "Si", "Si", "Si", "Si", "Si", "Si", "Si", "Si", "Si", "Si", "Si", "Si", "Si", "Si", "Si", "Si", "Si", "Si", "Si", "Si", "Si", "Si", "Si", "Si", "Si", "Si", "Si", "Si", "Si", "Si", "Si", "Si", "Si", "Al", "Al", "Al", "Al", "Al", "Al", "Al", "Al", "Al", "Al", "Al", "Al", "Al", "Al", "Al", "Al", "Al", "Al", "Al", "Al", "Al", "Al", "Al", "Al", "Al", "Al", "Al", "Al", "Al", "Al", "Al", "Al", "Al", "Al", "Al", "Al", "Al", "Al", "Al", "Al", "Al", "Al", "Al", "Al", "Al"], "cartesian_positions_angstrom": [[0.03, 0.713, -14.222], [2.563, 5.772, -14.224], [-2.471, 2.017, -14.221], [0.058, 7.077, -14.219], [-5.036, 3.312, -14.19], [-2.569, 8.326, -14.181], [-3.807, 5.821, -14.174], [-1.223, 4.564, -14.159], [1.32, 3.221, -14.148], [-3.201, 10.247, -12.441], [-0.554, 9.089, -12.441], [1.971, 7.742, -12.293], [-1.822, 6.483, -12.248], [-5.791, 5.139, -12.24], [0.732, 5.138, -12.194], [-0.647, 2.647, -12.186], [-3.144, 3.968, -12.12], [-4.459, 7.681, -12.09], [-3.842, 5.799, -10.393], [0.039, 1.224, -10.158], [-0.037, 6.484, -10.149], [-3.836, 10.292, -10.08], [0.0, 8.942, -10.07], [-5.724, 5.711, -8.893], [-1.964, 5.84, -8.889], [-1.888, 1.83, -8.86], [1.896, 5.872, -8.863], [-1.92, 9.621, -8.809], [1.907, 3.856, -7.589], [-1.904, 3.847, -7.587], [-5.682, 3.848, -7.45], [-2.005, 7.702, -7.447], [1.928, 7.697, -7.384], [-0.041, 7.695, -6.103], [-3.774, 3.845, -6.119], [-3.916, 7.695, -6.12], [-7.644, 3.845, -6.103], [0.001, 3.848, -6.173], [0.0, 9.616, -4.76], [-3.846, 5.77, -4.76], [-3.846, 9.616, -4.76], [0.0, 1.923, -4.76], [0.0, 5.77, -4.76], [1.923, 5.77, -3.4], [-1.923, 1.923, -3.4], [-1.923, 5.77, -3.4], [-1.923, 9.616, -3.4], [-5.77, 5.77, -3.4], [1.923, 7.693, -2.04], [-1.923, 3.846, -2.04], [-1.923, 7.693, -2.04], [-5.77, 3.846, -2.04], [-5.77, 7.693, -2.04], [-3.846, 7.693, -0.68], [-7.693, 3.846, -0.68], [0.0, 3.846, -0.68], [0.0, 7.693, -0.68], [-3.846, 3.846, -0.68], [-3.846, 9.616, 0.68], [0.0, 1.923, 0.68], [0.0, 5.77, 0.68], [0.0, 9.616, 0.68], [-3.846, 5.77, 0.68], [-1.923, 5.77, 2.04], [-1.923, 9.616, 2.04], [-5.77, 5.77, 2.04], [1.923, 5.77, 2.04], [-1.923, 1.923, 2.04], [-1.923, 7.693, 3.4], [-5.77, 3.846, 3.4], [-5.77, 7.693, 3.4], [1.923, 7.693, 3.4], [-1.923, 3.846, 3.4], [0.0, 3.846, 4.76], [0.0, 7.693, 4.76], [-3.846, 3.846, 4.76], [-3.846, 7.693, 4.76], [-3.846, 11.539, 4.76], [-0.001, 5.769, 6.096], [0.012, 9.616, 6.157], [-3.914, 5.769, 6.106], [-3.776, 9.618, 6.114], [-0.026, 1.92, 6.15], [1.97, 5.781, 7.392], [-1.973, 5.745, 7.393], [-5.813, 5.775, 7.534], [-1.93, 1.918, 7.566], [-1.885, 9.612, 7.567], [1.914, 3.925, 8.808], [-1.92, 7.591, 8.828], [-1.977, 3.908, 8.856], [1.955, 7.616, 8.858], [-5.773, 3.866, 8.953], [-0.032, 4.535, 10.053], [0.026, 6.956, 10.083], [-3.861, 7.632, 10.164], [-3.874, 11.324, 10.345], [-3.831, 4.105, 10.363], [-3.442, 9.249, 11.995], [-4.532, 6.247, 12.105], [-2.023, 5.084, 12.195], [-5.857, 3.885, 12.217], [-3.329, 2.478, 12.197], [-0.759, 1.316, 12.207], [1.728, 6.483, 12.231], [-0.835, 7.714, 12.296], [0.543, 3.802, 12.33], [-5.193, 8.339, 14.077], [-1.472, 9.633, 14.098], [-2.746, 7.044, 14.104], [-1.434, 3.212, 14.156], [-6.519, 5.752, 14.15], [-3.959, 4.443, 14.178], [-3.987, 10.944, 14.175], [1.142, 8.334, 14.176], [-0.131, 5.767, 14.173], [1.789, 6.394, 16.093], [-3.345, 8.975, 16.108], [-0.795, 7.698, 16.104], [0.522, 3.842, 16.106], [-4.622, 6.409, 16.118], [-2.065, 5.138, 16.101], [-0.768, 1.294, 16.123], [-5.903, 3.845, 16.132], [-3.358, 2.558, 16.126], [-5.268, 8.336, 18.085], [-2.708, 7.05, 18.084], [-0.141, 5.77, 18.075], [-6.542, 5.766, 18.093], [-3.976, 4.489, 18.096], [-1.415, 3.209, 18.076], [-3.989, 10.897, 18.072], [-1.428, 9.616, 18.07], [1.146, 8.325, 18.063], [-4.636, 6.405, 20.071], [-2.057, 5.129, 20.062], [0.513, 3.854, 20.068], [-5.914, 3.823, 20.052], [-3.353, 2.544, 20.028], [-0.782, 1.279, 20.037], [-3.342, 8.981, 20.038], [-0.764, 7.707, 20.028], [1.791, 6.434, 20.046]]}, "structure_relaxed_in_r2scan": {"lattice_angstrom": [[3.846, 7.693, 0.0], [-7.693, 3.846, 0.0], [-4.0, -2.661, 36.093]], "species": ["Al", "Al", "Al", "Al", "Al", "Al", "Al", "Al", "Al", "Al", "Al", "Al", "Al", "Al", "Al", "Al", "Al", "Al", "Si", "Si", "Si", "Si", "Si", "Si", "Si", "Si", "Si", "Si", "Si", "Si", "Si", "Si", "Si", "Si", "Si", "Si", "Si", "Si", "Si", "Si", "Si", "Si", "Si", "Si", "Si", "Si", "Si", "Si", "Si", "Si", "Si", "Si", "Si", "Si", "Si", "Si", "Si", "Si", "Si", "Si", "Si", "Si", "Si", "Si", "Si", "Si", "Si", "Si", "Si", "Si", "Si", "Si", "Si", "Si", "Si", "Si", "Si", "Si", "Si", "Si", "Si", "Si", "Si", "Si", "Si", "Si", "Si", "Si", "Si", "Si", "Si", "Si", "Si", "Si", "Si", "Si", "Si", "Si", "Al", "Al", "Al", "Al", "Al", "Al", "Al", "Al", "Al", "Al", "Al", "Al", "Al", "Al", "Al", "Al", "Al", "Al", "Al", "Al", "Al", "Al", "Al", "Al", "Al", "Al", "Al", "Al", "Al", "Al", "Al", "Al", "Al", "Al", "Al", "Al", "Al", "Al", "Al", "Al", "Al", "Al", "Al", "Al", "Al"], "cartesian_positions_angstrom": [[0.019, 0.725, -14.204], [2.56, 5.799, -14.185], [-2.495, 2.045, -14.184], [0.036, 7.097, -14.199], [-5.053, 3.325, -14.16], [-2.585, 8.354, -14.159], [-3.823, 5.848, -14.184], [-1.238, 4.586, -14.141], [1.287, 3.233, -14.137], [-3.195, 10.274, -12.422], [-0.587, 9.091, -12.423], [1.953, 7.756, -12.28], [-1.858, 6.5, -12.236], [-5.8, 5.165, -12.221], [0.69, 5.167, -12.22], [-0.644, 2.629, -12.2], [-3.157, 3.968, -12.155], [-4.469, 7.69, -12.133], [-3.822, 5.796, -10.409], [0.037, 1.212, -10.136], [-0.02, 6.461, -10.117], [-3.827, 10.288, -10.056], [0.001, 8.907, -10.06], [-5.709, 5.708, -8.898], [-1.958, 5.816, -8.881], [-1.892, 1.83, -8.857], [1.91, 5.857, -8.844], [-1.912, 9.607, -8.803], [1.914, 3.843, -7.576], [-1.903, 3.836, -7.571], [-5.675, 3.842, -7.455], [-2.001, 7.687, -7.448], [1.932, 7.692, -7.382], [-0.038, 7.695, -6.106], [-3.776, 3.845, -6.115], [-3.908, 7.691, -6.116], [-7.64, 3.845, -6.108], [0.006, 3.844, -6.168], [0.0, 9.616, -4.76], [-3.846, 5.77, -4.76], [-3.846, 9.616, -4.76], [0.0, 1.923, -4.76], [0.0, 5.77, -4.76], [1.923, 5.77, -3.4], [-1.923, 1.923, -3.4], [-1.923, 5.77, -3.4], [-1.923, 9.616, -3.4], [-5.77, 5.77, -3.4], [1.923, 7.693, -2.04], [-1.923, 3.846, -2.04], [-1.923, 7.693, -2.04], [-5.77, 3.846, -2.04], [-5.77, 7.693, -2.04], [-3.846, 7.693, -0.68], [-7.693, 3.846, -0.68], [0.0, 3.846, -0.68], [0.0, 7.693, -0.68], [-3.846, 3.846, -0.68], [-3.846, 9.616, 0.68], [0.0, 1.923, 0.68], [0.0, 5.77, 0.68], [0.0, 9.616, 0.68], [-3.846, 5.77, 0.68], [-1.923, 5.77, 2.04], [-1.923, 9.616, 2.04], [-5.77, 5.77, 2.04], [1.923, 5.77, 2.04], [-1.923, 1.923, 2.04], [-1.923, 7.693, 3.4], [-5.77, 3.846, 3.4], [-5.77, 7.693, 3.4], [1.923, 7.693, 3.4], [-1.923, 3.846, 3.4], [0.0, 3.846, 4.76], [0.0, 7.693, 4.76], [-3.846, 3.846, 4.76], [-3.846, 7.693, 4.76], [-3.846, 11.539, 4.76], [-0.01, 5.769, 6.1], [0.007, 9.619, 6.157], [-3.918, 5.768, 6.111], [-3.787, 9.62, 6.115], [-0.029, 1.924, 6.151], [1.958, 5.795, 7.394], [-1.98, 5.747, 7.402], [-5.82, 5.775, 7.54], [-1.934, 1.925, 7.567], [-1.896, 9.623, 7.56], [1.904, 3.936, 8.804], [-1.939, 7.606, 8.815], [-1.99, 3.913, 8.875], [1.934, 7.628, 8.864], [-5.8, 3.867, 8.97], [-0.035, 4.551, 10.052], [-0.007, 6.969, 10.065], [-3.871, 7.69, 10.162], [-3.913, 11.318, 10.385], [-3.853, 4.088, 10.391], [-3.383, 9.192, 12.061], [-4.522, 6.22, 12.063], [-1.997, 5.08, 12.206], [-5.864, 3.85, 12.252], [-3.308, 2.498, 12.25], [-0.746, 1.351, 12.235], [1.764, 6.484, 12.215], [-0.801, 7.707, 12.312], [0.563, 3.824, 12.329], [-5.184, 8.334, 14.083], [-1.429, 9.625, 14.134], [-2.745, 7.05, 14.082], [-1.41, 3.219, 14.161], [-6.5, 5.762, 14.136], [-3.954, 4.45, 14.188], [-3.967, 10.942, 14.189], [1.17, 8.329, 14.172], [-0.114, 5.777, 14.168], [1.802, 6.394, 16.07], [-3.332, 8.978, 16.075], [-0.774, 7.684, 16.058], [0.531, 3.838, 16.057], [-4.606, 6.404, 16.074], [-2.049, 5.138, 16.068], [-0.756, 1.29, 16.078], [-5.884, 3.851, 16.1], [-3.339, 2.558, 16.075], [-5.256, 8.329, 18.047], [-2.693, 7.039, 18.034], [-0.133, 5.772, 18.035], [-6.534, 5.758, 18.043], [-3.968, 4.482, 18.047], [-1.409, 3.215, 18.042], [-3.973, 10.893, 18.033], [-1.408, 9.623, 18.039], [1.157, 8.307, 18.029], [-4.623, 6.391, 20.038], [-2.053, 5.116, 20.012], [0.513, 3.839, 20.033], [-5.904, 3.816, 20.005], [-3.341, 2.537, 20.002], [-0.774, 1.259, 20.005], [-3.323, 8.971, 20.004], [-0.759, 7.685, 20.004], [1.796, 6.412, 19.998]]}}, {"contact_face": "(100)", "contact_strains_percent": [-3.7, -3.7], "area_angstrom2": 59.2, "formula": "Al54Si68", "electron_barrier_eV": 0.55, "hole_barrier_eV": 0.57, "interface_energy_J_per_m2": 0.95, "k_mesh": [4, 4, 1], "largest_force_eV_per_angstrom": 0.077, "relaxation_settled": true, "thickest_mixed_layer_angstrom": 0.0, "contact_atoms": 54, "contact_atoms_over_3.6_angstrom_from_the_semiconductors": 40, "structure_from_the_learned_potential": {"lattice_angstrom": [[7.693, 0.0, 0.0], [0.0, 7.693, 0.0], [3.842, -0.015, 37.791]], "species": ["Al", "Al", "Al", "Al", "Al", "Al", "Al", "Al", "Al", "Al", "Al", "Al", "Al", "Al", "Si", "Si", "Si", "Si", "Si", "Si", "Si", "Si", "Si", "Si", "Si", "Si", "Si", "Si", "Si", "Si", "Si", "Si", "Si", "Si", "Si", "Si", "Si", "Si", "Si", "Si", "Si", "Si", "Si", "Si", "Si", "Si", "Si", "Si", "Si", "Si", "Si", "Si", "Si", "Si", "Si", "Si", "Si", "Si", "Si", "Si", "Si", "Si", "Si", "Si", "Si", "Si", "Si", "Si", "Si", "Si", "Si", "Si", "Si", "Si", "Si", "Si", "Si", "Si", "Si", "Si", "Si", "Si", "Al", "Al", "Al", "Al", "Al", "Al", "Al", "Al", "Al", "Al", "Al", "Al", "Al", "Al", "Al", "Al", "Al", "Al", "Al", "Al", "Al", "Al", "Al", "Al", "Al", "Al", "Al", "Al", "Al", "Al", "Al", "Al", "Al", "Al", "Al", "Al", "Al", "Al", "Al", "Al"], "cartesian_positions_angstrom": [[7.698, 3.857, -15.421], [7.698, 7.703, -15.421], [3.85, 3.856, -15.345], [3.85, 7.702, -15.345], [1.972, 5.781, -15.264], [1.972, 1.934, -15.264], [5.731, 5.781, -15.265], [5.731, 1.934, -15.265], [7.696, 1.935, -13.41], [7.696, 5.781, -13.41], [1.997, 7.705, -13.228], [1.997, 3.859, -13.228], [5.704, 7.708, -13.228], [5.704, 3.862, -13.228], [7.697, 3.854, -11.607], [7.697, 7.701, -11.607], [3.851, 3.854, -11.608], [3.85, 7.701, -11.608], [3.851, 1.931, -10.252], [3.851, 5.779, -10.251], [7.697, 5.777, -10.19], [0.004, 1.931, -10.191], [1.944, 5.775, -8.853], [5.755, 5.774, -8.852], [5.755, 1.929, -8.853], [1.945, 1.929, -8.853], [1.927, 7.698, -7.487], [5.771, 7.698, -7.486], [5.772, 3.851, -7.485], [1.926, 3.851, -7.486], [3.848, 3.847, -6.122], [3.848, 0.001, -6.122], [0.002, 3.847, -6.124], [0.002, 0.0, -6.125], [3.846, 5.77, -4.76], [3.846, 1.923, -4.76], [0.0, 5.77, -4.76], [0.0, 1.923, -4.76], [5.77, 1.923, -3.4], [5.77, 5.77, -3.4], [1.923, 1.923, -3.4], [1.923, 5.77, -3.4], [5.77, 3.846, -2.04], [5.77, 7.693, -2.04], [1.923, 3.846, -2.04], [1.923, 7.693, -2.04], [0.0, 0.0, -0.68], [0.0, 3.846, -0.68], [3.846, 0.0, -0.68], [3.846, 3.846, -0.68], [0.0, 1.923, 0.68], [0.0, 5.77, 0.68], [3.846, 1.923, 0.68], [3.846, 5.77, 0.68], [1.923, 5.77, 2.04], [1.923, 1.923, 2.04], [5.77, 5.77, 2.04], [5.77, 1.923, 2.04], [1.923, 7.693, 3.4], [1.923, 3.846, 3.4], [5.77, 7.693, 3.4], [5.77, 3.846, 3.4], [3.846, 3.846, 4.76], [3.846, 0.0, 4.76], [0.0, 3.846, 4.76], [0.0, 0.0, 4.76], [3.844, 5.769, 6.124], [3.844, 1.923, 6.124], [7.691, 5.769, 6.124], [7.691, 1.923, 6.124], [5.768, 5.765, 7.488], [5.767, 1.919, 7.489], [1.921, 1.919, 7.489], [1.921, 5.765, 7.488], [5.766, 3.841, 8.851], [1.92, 3.841, 8.85], [5.767, 7.688, 8.851], [1.92, 7.688, 8.851], [7.69, 7.685, 10.265], [7.69, 3.838, 10.265], [3.843, 7.685, 10.265], [3.843, 3.839, 10.265], [3.842, 1.913, 11.932], [7.688, 5.76, 11.931], [7.688, 1.913, 11.931], [3.842, 5.76, 11.932], [5.765, 7.683, 12.168], [1.919, 3.837, 12.168], [1.919, 7.683, 12.168], [5.765, 3.837, 12.168], [1.922, 1.916, 14.092], [1.922, 5.762, 14.092], [5.768, 1.916, 14.092], [5.768, 5.762, 14.092], [3.845, 7.685, 14.183], [7.691, 7.685, 14.179], [3.845, 3.839, 14.183], [7.691, 3.839, 14.179], [5.768, 3.839, 16.249], [3.845, 1.915, 16.207], [5.768, 7.685, 16.249], [3.845, 5.762, 16.207], [1.921, 3.839, 16.25], [7.691, 1.915, 16.2], [1.921, 7.685, 16.25], [7.691, 5.762, 16.2], [3.844, 3.84, 18.302], [1.919, 1.917, 18.311], [3.844, 7.687, 18.302], [1.919, 5.763, 18.311], [7.691, 3.84, 18.294], [5.771, 1.917, 18.31], [7.691, 7.686, 18.294], [5.771, 5.763, 18.31], [1.915, 3.841, 20.382], [7.692, 1.918, 20.389], [1.915, 7.688, 20.382], [7.692, 5.764, 20.389], [5.775, 3.841, 20.38], [3.846, 1.918, 20.367], [5.775, 7.687, 20.38], [3.846, 5.765, 20.367]]}, "structure_relaxed_in_r2scan": {"lattice_angstrom": [[7.693, 0.0, 0.0], [0.0, 7.693, 0.0], [3.843, -0.014, 37.891]], "species": ["Al", "Al", "Al", "Al", "Al", "Al", "Al", "Al", "Al", "Al", "Al", "Al", "Al", "Al", "Si", "Si", "Si", "Si", "Si", "Si", "Si", "Si", "Si", "Si", "Si", "Si", "Si", "Si", "Si", "Si", "Si", "Si", "Si", "Si", "Si", "Si", "Si", "Si", "Si", "Si", "Si", "Si", "Si", "Si", "Si", "Si", "Si", "Si", "Si", "Si", "Si", "Si", "Si", "Si", "Si", "Si", "Si", "Si", "Si", "Si", "Si", "Si", "Si", "Si", "Si", "Si", "Si", "Si", "Si", "Si", "Si", "Si", "Si", "Si", "Si", "Si", "Si", "Si", "Si", "Si", "Si", "Si", "Al", "Al", "Al", "Al", "Al", "Al", "Al", "Al", "Al", "Al", "Al", "Al", "Al", "Al", "Al", "Al", "Al", "Al", "Al", "Al", "Al", "Al", "Al", "Al", "Al", "Al", "Al", "Al", "Al", "Al", "Al", "Al", "Al", "Al", "Al", "Al", "Al", "Al", "Al", "Al"], "cartesian_positions_angstrom": [[7.696, 3.854, -15.436], [7.696, 7.701, -15.436], [3.849, 3.854, -15.374], [3.849, 7.701, -15.374], [1.966, 5.777, -15.275], [1.966, 1.931, -15.275], [5.732, 5.778, -15.275], [5.732, 1.931, -15.275], [7.696, 1.93, -13.408], [7.696, 5.776, -13.408], [2.011, 7.699, -13.238], [2.011, 3.853, -13.238], [5.689, 7.7, -13.238], [5.689, 3.853, -13.238], [7.697, 3.851, -11.625], [7.697, 7.698, -11.625], [3.85, 3.85, -11.617], [3.85, 7.696, -11.618], [3.85, 1.926, -10.264], [3.85, 5.773, -10.264], [7.696, 5.774, -10.17], [0.003, 1.927, -10.17], [1.955, 5.772, -8.853], [5.745, 5.772, -8.853], [5.745, 1.926, -8.853], [1.955, 1.926, -8.853], [1.928, 7.695, -7.49], [5.769, 7.695, -7.49], [5.769, 3.848, -7.489], [1.928, 3.849, -7.49], [3.848, 3.847, -6.123], [3.848, 0.0, -6.123], [0.002, 3.847, -6.128], [0.002, 0.0, -6.128], [3.846, 5.77, -4.76], [3.846, 1.923, -4.76], [0.0, 5.77, -4.76], [0.0, 1.923, -4.76], [5.77, 1.923, -3.4], [5.77, 5.77, -3.4], [1.923, 1.923, -3.4], [1.923, 5.77, -3.4], [5.77, 3.846, -2.04], [5.77, 7.693, -2.04], [1.923, 3.846, -2.04], [1.923, 7.693, -2.04], [0.0, 0.0, -0.68], [0.0, 3.846, -0.68], [3.846, 0.0, -0.68], [3.846, 3.846, -0.68], [0.0, 1.923, 0.68], [0.0, 5.77, 0.68], [3.846, 1.923, 0.68], [3.846, 5.77, 0.68], [1.923, 5.77, 2.04], [1.923, 1.923, 2.04], [5.77, 5.77, 2.04], [5.77, 1.923, 2.04], [1.923, 7.693, 3.4], [1.923, 3.846, 3.4], [5.77, 7.693, 3.4], [5.77, 3.846, 3.4], [3.846, 3.846, 4.76], [3.846, 0.0, 4.76], [0.0, 3.846, 4.76], [0.0, 0.0, 4.76], [3.846, 5.769, 6.118], [3.846, 1.923, 6.118], [7.692, 5.769, 6.118], [7.692, 1.923, 6.118], [5.769, 5.767, 7.474], [5.769, 1.921, 7.474], [1.922, 1.921, 7.474], [1.922, 5.767, 7.474], [5.765, 3.844, 8.832], [1.925, 3.844, 8.831], [5.765, 7.69, 8.832], [1.925, 7.69, 8.831], [7.691, 7.688, 10.261], [7.691, 3.841, 10.261], [3.844, 7.688, 10.27], [3.844, 3.841, 10.27], [3.844, 1.917, 11.934], [7.69, 5.764, 11.932], [7.69, 1.917, 11.931], [3.844, 5.764, 11.934], [5.762, 7.686, 12.181], [1.926, 3.84, 12.18], [1.926, 7.686, 12.18], [5.762, 3.84, 12.181], [1.924, 1.916, 14.123], [1.924, 5.762, 14.123], [5.765, 1.916, 14.124], [5.765, 5.762, 14.124], [3.844, 7.685, 14.222], [7.691, 7.686, 14.219], [3.844, 3.839, 14.222], [7.691, 3.839, 14.219], [5.778, 3.84, 16.268], [3.845, 1.916, 16.266], [5.778, 7.686, 16.268], [3.845, 5.763, 16.266], [1.912, 3.84, 16.268], [7.691, 1.917, 16.243], [1.912, 7.686, 16.268], [7.691, 5.763, 16.243], [3.845, 3.84, 18.364], [1.921, 1.917, 18.347], [3.845, 7.686, 18.364], [1.921, 5.763, 18.347], [7.692, 3.84, 18.342], [5.769, 1.917, 18.349], [7.692, 7.686, 18.342], [5.769, 5.763, 18.349], [1.916, 3.84, 20.402], [7.692, 1.917, 20.43], [1.916, 7.687, 20.402], [7.692, 5.763, 20.43], [5.775, 3.84, 20.403], [3.846, 1.917, 20.426], [5.775, 7.687, 20.403], [3.846, 5.763, 20.426]]}}], "run_times": ["structure search with the learned potential PET-MAD, 7 runs (79 to 201 atoms): 312 to 1,118 s each on 16 vCPUs (AMD EPYC, Intel Xeon).", "r²SCAN relaxation in our DFT code, 4 runs (122 to 201 atoms): 39 to 281 s each on 16 vCPUs (AMD EPYC, Intel Xeon).", "r²SCAN single point in our DFT code (192 atoms): 327 s on 16 vCPUs (Intel Xeon).", "r²SCAN single point in our DFT code, 3 runs (122 to 201 atoms): 42 to 83 s each on 16 vCPUs (AMD EPYC)."]}